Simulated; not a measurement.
{"formula": "MoSe0.5S1.5", "space_group": "P6_3/mmc", "property": "random alloy", "of": {"alloy": "Mo(Se1-xSx)2", "x": 0.75}, "method": {"name": "r²SCAN+rVV10 on a special quasirandom cell of 108 atoms, at 0 K and without the entropy of mixing; the gap is HSE06's without spin–orbit coupling, self-consistent on one k-point, plus what a dense mesh adds in the end members, and with degenerate band edges averaged", "program": "The DFT code, and icet 4.0 for the arrangement", "known_error": "In our tests on 150 semiconductors to which it gave 1 to 4 eV, HSE06 missed the measured gap by 0.3 eV on average, and was up to about 1 eV too narrow in ionic ones; in 15 alloys, mostly of tetrahedral semiconductors, its bowing was 0.2 eV off on average."}, "notes": ["The distances are means over each shared site's 3 nearest atoms.", "The formation energy is relative to bcc Mo, orthorhombic S₈ and trigonal Se.", "Coordinates of k are in the reciprocal axes of the conventional cell."], "structure": {"cell": {"a": 3.204, "c": 12.673}, "sites": [["Mo", "2c", "1/3", "2/3", 0.25], [{"Se": 0.25, "S": 0.75}, "4f", "1/3", "2/3", 0.6252]], "relaxed_in": "r²SCAN+rVV10", "starting_structure": "one between the relaxed MoSe2 and MoS2, both begun in the structure of MoSe2, which is a calculated one from the Materials Project"}, "values": {"band_gap_eV": 1.47, "band_gap_with_spin_orbit_eV": 1.46, "gap_type": "indirect", "valence_top_at": "Γ", "conduction_bottom_at": "near k = (0.18, 0.18, 0)", "least_direct_gap_at_the_points_calculated_eV": 2.09, "gaps_to_the_conduction_edge_at_other_points_eV": {"K": 1.5}, "bowing_at_this_x_eV": 0.0, "end_members_gaps_in_this_structure_eV": {"MoSe2": 1.39, "MoS2": 1.47}, "mixing_energy_meV_per_atom": 1.5, "interaction_parameter_eV_per_shared_site": 0.012, "formation_energy_eV_per_atom": -0.931, "density_g_per_cm3": 5.41, "volume_Å3_per_atom": 18.78, "volume_above_vegards_law_percent": 0.5, "mean_nearest_neighbour_distances_Å": {"Mo–Se": 2.52, "Mo–S": 2.4}}, "measured": ["Measured on Mo2SeS3 (alloy, P63/mmc): optical gap 1.79 eV (1 layer, photoluminescence)."], "ground_state": {"method": "r²SCAN+rVV10", "program": "dft", "energy_above_hull_meV_per_atom": 2}, "notes_on_the_results": {"notes": ["The structure is the supercell's average, in MoSe2's symmetry, and the atoms lie up to 0.16 Å from its sites. A learned potential took the relaxation's first steps, and DFT finished it.", "Another structure of this formula, one from the Materials Project in space group P3m1, lies 6 meV per atom above the crystal."]}, "run_times": {"this_property": ["r²SCAN+rVV10 single point, 5 runs (6 atoms): from 12 s (144 k-points) to 23 s (98 k-points, spin-polarised) on 4 vCPUs, summing to 85 s.", "r²SCAN+rVV10 relaxation, 7 runs (6 atoms): from 18 s (72 k-points, 4 steps) to 54 s (98 k-points, 10 steps) on 4 vCPUs, summing to 3.9 min.", "r²SCAN+rVV10 relaxation (108 atoms, 2×2×2 k-mesh, 6 steps): 22 min on 16 vCPUs (Intel Xeon).", "r²SCAN+rVV10 single point with band energies, 8 runs (6 atoms): from 7 s (300 k-points, bands at 8 k-points) to 14 s (300 k-points, bands at 97 k-points) on 4 vCPUs, summing to 73 s.", "r²SCAN+rVV10 single point with band energies (108 atoms, 1 k-point, bands at 5 k-points): 6.7 min on 16 vCPUs (Intel Xeon).", "The learned potential PET-MAD, first guess at the structure, which DFT may not use (6 atoms): 11 s on 4 vCPUs (Intel Xeon).", "The learned potential PET-MAD, relaxations of the shaken end members, with the choice of their supercell (108 atoms): 34 s on 4 vCPUs (Intel Xeon).", "HSE06 single point with band energies, 4 runs (6 atoms, bands at 3 k-points): from 20 s (18 k-points) to 64 s (128 k-points) on 16 vCPUs, summing to 2.5 min.", "icet and the learned potential PET-MAD, search for a special quasirandom structure, and its relaxation to start DFT from (108 atoms): 40 s on 4 vCPUs (Intel Xeon).", "r²SCAN+rVV10+SOC single point with band energies, 2 runs (6 atoms, 18 k-points, bands at 3 k-points): 21 to 45 s each on 4 vCPUs.", "HSE06 single point with unfolded bands (108 atoms, 1 k-point, bands at 3 k-points): 14 min on 32 vCPUs (AMD EPYC).", "Together these used 16 vCPU-hours.", "Its runs, timed or not, include those on its pure end members."]}}